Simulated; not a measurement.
{"formula": "InNbO3", "space_group": "R-3", "property": "lattice thermal conductivity", "of": {"temperature_K": 600}, "method": {"name": "the phonons' Boltzmann equation with three-phonon, four-phonon and isotope scattering, and wave-like tunnelling between branches, on forces from r²SCAN+rVV10", "program": "The DFT code, phono3py 4.13 and FourPhonon 1.3, with our own scripts for the force constants", "known_error": "In our tests near 300 K, some in PBEsol, crystals that were too anharmonic for this method or had imaginary modes came out at 0.3 to 4 times the measured value."}, "notes": ["The crystal is taken as perfectly ordered, and any mixing of its elements on one kind of site, as in a solid solution, would usually lower the conductivity, and greatly if their masses differ widely.", "Wavevectors q are in the reciprocal axes of the conventional cell.", "The remaining notes are on the crystal's structure and ground state.", "The gap of an oxide of Zn, Cd, In or tetravalent Sn in r²SCAN+rVV10 is often half the real one."], "caution": "Some of these results are doubtful; see the notes after them.", "values": {"conductivity_W_per_m_K": null}, "structure": {"cell": {"a": 5.273, "c": 20.936}, "sites": [["In", "6c", 0, 0, 0.1206], ["Nb", "6c", 0, 0, 0.3418], ["O", "18f", 0.0033, 0.3739, 0.9478]], "relaxed_in": "r²SCAN+rVV10", "starting_structure": "a calculated one from the Open Quantum Materials Database"}, "ground_state": {"method": "r²SCAN+rVV10", "program": "dft", "energy_above_hull_meV_per_atom": 87, "magnetic_order": "none"}, "notes_on_the_results": {"notes": ["The conductivity isn't settled, since at 600 K the calculated widths of its phonons are on average 12.2% of their frequencies, and we trust this perturbation theory only up to 8%. The fitted force constants give no imaginary phonon.", "Much of the heat would pass by tunnelling between modes, which this method overestimates in a crystal of weakly bound layers, chains or molecules. The solution itself came to 0.97 W/(m K), as a mean over directions. That and the figures below may be far off, and count as no values. In our tests, crystals that were too anharmonic mostly came out at 0.4 to 0.9 times their measured conductivities, but CuI at 4 times. The force constants were fitted to the forces in 142 randomly displaced supercells, with Born charges found by perturbation theory with r²SCAN.", "By direction, the solution came to 1.24 W/(m K) in the plane of a and b, and 0.42 along c. The lowest isn't settled, since much of it is tunnelling between modes, which this method overestimates across weakly bound layers or chains.", "The heat capacity is 2.31 MJ/(m³ K). In displacements as large as classical thermal motion's, the cubic forces are 22% of the harmonic ones. The strongest bonds set that figure, which says little of a loosely held atom. Over all the modes, most of which carry little heat, the phonons' widths are on average 12.2% of their frequencies. Four-phonon collisions make 24% of the scattering of those that carry the heat.", "Half of the heat is carried by phonons below 41 cm⁻¹, and nine tenths below 400, in a spectrum that reaches 766. Half is carried by free paths of over 1.9 nm, in modes that hold 2.0% of the heat capacity. Half is carried by phonons that are faster than 2.1 km/s, and half by those that live longer than 1.3 ps. These medians follow whichever modes still carry the heat, so more scattering can raise them.", "By frequency, in steps of 100 cm⁻¹ from zero, the shares of the heat are 60, 8, 17, 4, 3 and 3%, with 4% above 600. By branch, counted from the lowest at each wavevector, the first 6 carry 13, 19, 24, 1, 1 and 1%, and the other 24 together 41%.", "These are the 8 modes with the largest shares of the heat on this mesh of 1,089 wavevectors, each with its number of equivalent wavevectors, its frequency, speed and lifetime, and their joint share: branch 3 at q = (1/11, 0, 0), ×6, 33 cm⁻¹, 4.7 km/s, 5.7 ps, 6.8%; branch 3 at q = (0, 1/11, 1/3), ×6, 34 cm⁻¹, 4.5 km/s, 4.8 ps, 4.1%; branch 3 at q = (1/11, 0, 1/3), ×6, 36 cm⁻¹, 4.5 km/s, 4.0 ps, 3.6%; branch 2 at q = (1/11, 0, 0), ×6, 17 cm⁻¹, 2.5 km/s, 8.9 ps, 3.0%; branch 3 at q = (0, 0, 1/3), ×2, 11 cm⁻¹, 2.0 km/s, 32 ps, 1.9%; branch 2 at q = (1/11, 0, 1/3), ×6, 18 cm⁻¹, 2.3 km/s, 7.6 ps, 1.8%; branch 1 at q = (1/11, 0, 0), ×6, 10 cm⁻¹, 1.5 km/s, 15 ps, 1.7%; branch 2 at q = (0, 1/11, 1/3), ×6, 20 cm⁻¹, 2.5 km/s, 5.2 ps, 1.5%. The modes nearest Γ also stand for the longer waves that the mesh misses, so their shares, and those of the lowest frequencies, depend on the mesh. The four-phonon rates are sampled at random, so the lifetime and share of a mode that is scattered mostly that way can be far off.", "It would be 17% higher without four-phonon scattering, the same with one isotope of each element, and the same by relaxation times, which treat every collision as resisting the flow. Tunnelling between modes gives 49% of it, or 0.48 W/(m K), which is left out of the shares of the heat above. Our own correction for the longest sound waves, which phono3py's mesh samples poorly, gives 6% of the conductivity. In grains of 100 nm, whose walls scatter every phonon, it is 0.92 W/(m K), or 95% as much. That includes 0.48 W/(m K) of tunnelling, which was calculated again with the walls' scattering added to the modes' widths. Of the heat in those grains, tunnelling aside, half is carried below 52 cm⁻¹ and nine tenths below 435, and the lowest three branches carry 53%. Tunnelling isn't calculated again for the mean values without four-phonon scattering and with one isotope of each element, but is held at 0.48 W/(m K).", "By the fitted force constants, the lowest optical mode at Γ is 65 cm⁻¹, moving the atoms mostly perpendicular to c, with 99% of its kinetic energy on In; and the lowest mode of the waves that double the cell, at q = (0, 0, 3/2), is 26 cm⁻¹, moving the atoms mostly perpendicular to c, with 39% of its kinetic energy on In, 39% on Nb and 22% on O. Under 40 cm⁻¹ the fit can be off by tens of cm⁻¹, and can hide a weak instability. A mode can be low because its atoms are heavy, so these shares needn't show which atom is held most loosely.", "At 600 K its phonons are strongly damped. Heat then also shifts their frequencies, which is left out, and can change the value by a third or more.", "A separate calculation of its harmonic spectrum, by frozen waves, found no imaginary mode at its own wavevectors.", "The remaining notes are on the crystal's structure and ground state.", "The crystal's relaxation moved far from the starting structure."]}, "run_times": {"this_property": ["Drawing of randomly displaced supercells: 2 s on 4 vCPUs (AMD EPYC).", "r²SCAN+rVV10 single point, 128 runs: from 7 s (30 atoms, 16 k-points) to 29 s (50 atoms, 3×3×3 k-mesh) on 16 vCPUs, summing to 27 min.", "r²SCAN+rVV10 single point, 18 runs (30 atoms, 12 k-points): 16 to 23 s each on 4 vCPUs (AMD EPYC), summing to 6.3 min.", "r²SCAN DFPT permittivity and Born charges with their ground state (10 atoms, 196 k-points, further k-points of its own for the field's response): 34 s on 16 vCPUs (Intel Xeon).", "phono3py and FourPhonon, phonon Boltzmann transport with three-phonon scattering and randomly sampled four-phonon processes, after a fit of force constants to given forces (10 atoms, 1,089 three-phonon q-points): 8.0 min on 16 vCPUs (AMD EPYC).", "Together these used 9.9 vCPU-hours."]}}